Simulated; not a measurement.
{"formula": "GeTe", "space_group": "R3m", "property": "Pockels effect", "method": {"name": "r²SCAN perturbation theory for χ⁽²⁾, the Raman tensors and the Born charges, and r²SCAN+rVV10 finite displacements for the vibrations at Γ, in a clamped cell at 0 K and at low optical frequency", "program": "The DFT code, with our own scripts for combining those by Veithen, Gonze and Ghosez's formula", "known_error": "The error of these figures isn't known, since our tests against measurement counted no such run."}, "notes": ["The values leave out spin–orbit coupling.", "The remaining notes are on the crystal's structure and ground state.", "A real form can lie above another if it is made at high pressure or temperature. DFT can also misrank two forms, as r²SCAN puts rutile above anatase, and hcp Co above bcc.", "Without spin–orbit coupling, a narrow gap in r²SCAN+rVV10 of a compound of Sb, Te, Hg or Tl can be too wide as well as too narrow."], "caution": "Some of these results are doubtful; see the notes after them.", "structure": {"cell": {"a": 4.172, "c": 10.811}, "sites": [["Ge", "3a", 0, 0, 0], ["Te", "3a", 0, 0, 0.4677]], "relaxed_in": "r²SCAN+rVV10", "starting_structure": "a calculated one from the Materials Project"}, "values": {"largest_r_pm_per_V": null, "largest_n3r_pm_per_V": null, "largest_n3r_over_the_permittivity_along_the_field_pm_per_V": null}, "ground_state": {"method": "r²SCAN+rVV10", "program": "dft", "energy_above_hull_meV_per_atom": 24, "magnetic_order": "none"}, "notes_on_the_results": {"notes": ["This run failed a check, so its figures are only in these notes, as calculated, and aren't given as values. The program's own bound on the numerical error of its third-order response, in r²SCAN, stayed over a quarter of the largest entry on the meshes that were tried.", "The electrons' response keeps r²SCAN's own gap, which is about 0.6 eV on its k-mesh, though a mesh can miss the band edges. The cell is clamped, as above its acoustic resonances, so the part that a piezoelectric strain adds is left out.", "r in pm/V, with its electrons' and its ions' parts in brackets, and x along a and z along c: r₅₁ = +26.9 (+5.25, +21.7), r₂₂ = +11.4 (+2.94, +8.47), r₁₃ = +6.61 (+4.07, +2.55), r₃₃ = +6.28 (+0.65, +5.64), and symmetry gives the rest.", "The largest coefficient for any polarisation of the light and direction of the field is 33.9 pm/V, for light polarised at θ = 51° from z and φ = −30° from x, and a field at θ = 79° from z and φ = −30° from x. The clamped permittivity along that field is 102.", "Of that coefficient, taken as positive, the electrons give +7.30 pm/V and the ions +26.6. The ions' largest part comes from the vibration at 98 cm⁻¹ (+25.9 pm/V, with its kinetic energy 64% on Ge and 36% on Te).", "The electrons' refractive index n at low frequency is 6.320 for light polarised across c and 5.565 along it. A field E changes the refractive index n by −n³rE/2.", "The product n³r reaches 7427 pm/V, for about the same light and field as r.", "The ratio of n³r to the clamped permittivity along the field reaches 89.3 pm/V, for light polarised at θ = 59° from z and φ = −30° from x, and a field at θ = 33° from z and φ = −30° from x. There n is 6.092, the clamped permittivity is 57.8, and r is 22.8 pm/V, of which the electrons give +6.33 pm/V and the ions +16.5. The ions' largest parts come from the vibrations at 98 cm⁻¹ (+13.7 pm/V, with its kinetic energy 64% on Ge and 36% on Te) and 151 cm⁻¹ (+2.83 pm/V, with 64% on Ge and 36% on Te).", "The k-points, the basis and the real-space grids leave an error of up to about 99% of the largest entry of χ⁽²⁾ or of the Raman tensors. That is the program's own bound, whose part from the k-points was 2 to 25 times the true error in our tests.", "The remaining notes are on the crystal's structure and ground state.", "The crystal lies 24 meV per atom above another structure of this formula, one from Alexandria in space group R-3m, whose strongest bonds, judged by their lengths, form layers."]}, "run_times": {"this_property": ["r²SCAN DFPT Raman tensors and χ⁽²⁾ with their ground state, 2 runs (2 atoms, 18×18×18 k-mesh for the field's response in a reduced basis): 4.2 min (6×6×6 k-mesh) and 9.1 min (8×8×8 k-mesh) on 16 vCPUs.", "r²SCAN+rVV10 finite-difference Γ-point phonons with their ground state (2 atoms, 9×9×9 k-mesh): 20 s on 16 vCPUs (AMD EPYC).", "r²SCAN DFPT permittivity and Born charges with their ground state (2 atoms, 9×9×9 k-mesh, 12×12×12 k-mesh for the field's response in a reduced basis): 2.2 min on 4 vCPUs (AMD EPYC).", "Together these used 3.8 vCPU-hours."]}}